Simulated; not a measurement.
{"formula": "LiSr2ReO6", "space_group": "I4/m", "property": "phonon spectrum", "method": {"name": "harmonic phonons by finite displacements in r²SCAN", "program": "The DFT code for the forces and phonopy 4.13 for the interpolation, with our own scripts for the force constants and sums", "known_error": "In our tests of r²SCAN on insulators without moments, the highest optical frequency at Γ, without any longitudinal shift, was typically 1.3% from the measured one (91 crystals) and the entropy at 298 K 1.2% (62), with nine in ten within about 6 and 4%, but one soft polar mode was 30% too low."}, "notes": ["The force constants are from frozen waves at 4 distinct wavevectors, on a superlattice that is at least 11 Å across.", "The LO–TO splitting is from Born charges and ε∞ found by perturbation theory with r²SCAN.", "The sums over the modes are given whether or not the crystal survives to each temperature, and leave out anharmonicity and thermal expansion.", "An instability between the calculated wavevectors could be missed, as could a weak one to a uniform strain.", "The Debye temperature is that of a Debye spectrum with the same mean frequency, and can lie far from the usual one, which rests on the sound waves.", "Wavevectors q are in the reciprocal axes of the conventional cell.", "The values leave out spin–orbit coupling.", "The remaining notes are on the crystal's structure and ground state.", "The gap in r²SCAN is typically 20 to 30% too narrow, by our tests."], "caution": "Some of these results are doubtful; see the notes after them.", "values": {"has_imaginary_modes": false, "highest_frequency_cm-1": 836, "optical_frequencies_at_gamma_cm-1": [47, 47, 125, 125, 138, 138, 144, 152, 158, 228, 228, 253, 298, 301, 301, 346, 357, 357, 469, 470, 470, 603, 614, 660, 661, 661, 836], "frequencies_at_zone_boundary_cm-1": {"q = (1/2, 1/2, 0)": [30, 69, 77, 88, 100, 130, 138, 140, 149, 154, 224, 224, 244, 249, 270, 294, 302, 305, 404, 407, 435, 437, 453, 494, 612, 657, 666, 694, 727, 825], "q = (1/2, 0, 1/2)": [46, 67, 88, 91, 108, 117, 126, 146, 152, 157, 170, 194, 206, 252, 285, 333, 345, 345, 365, 368, 443, 449, 455, 505, 606, 616, 653, 660, 772, 828], "q = (0, 0, 1)": [68, 68, 91, 91, 91, 99, 134, 134, 136, 210, 220, 220, 229, 229, 280, 288, 302, 302, 405, 405, 435, 435, 464, 487, 629, 658, 658, 683, 726, 824]}, "dispersion_cm-1": {"(ζ, 0, 0)": {"ζ = 0": [0, 0, 0, 48, 48, 125, 138, 138, 144, 152, 158, 159, 228, 228, 253, 298, 301, 346, 356, 357, 469, 470, 470, 471, 603, 614, 660, 661, 763, 836], "ζ = 1/2*": [55, 59, 88, 98, 104, 116, 129, 134, 145, 158, 172, 194, 226, 265, 273, 309, 336, 353, 369, 378, 420, 455, 483, 484, 613, 619, 659, 661, 767, 825], "ζ = 1": [68, 68, 91, 91, 91, 99, 134, 134, 136, 210, 220, 220, 229, 229, 280, 288, 302, 302, 405, 405, 435, 435, 464, 487, 629, 658, 658, 683, 726, 824]}, "(ζ, ζ, 0)": {"ζ = 0": [0, 0, 0, 48, 48, 125, 138, 138, 144, 152, 158, 159, 228, 228, 253, 298, 301, 346, 356, 357, 469, 470, 470, 471, 603, 614, 660, 661, 763, 836], "ζ = 1/4": [21, 59, 71, 93, 105, 116, 123, 136, 151, 151, 159, 194, 242, 253, 261, 298, 306, 328, 371, 377, 457, 457, 460, 482, 609, 643, 658, 667, 753, 831], "ζ = 1/2": [30, 69, 77, 88, 100, 130, 138, 140, 149, 154, 224, 224, 244, 249, 270, 294, 302, 305, 404, 407, 435, 437, 453, 494, 612, 657, 666, 694, 727, 825]}, "(0, 0, ζ)": {"ζ = 0": [0, 0, 0, 48, 48, 125, 125, 138, 138, 144, 158, 173, 228, 228, 253, 301, 301, 344, 357, 357, 469, 470, 470, 488, 603, 614, 661, 661, 753, 836], "ζ = 1/2*": [57, 57, 87, 96, 96, 119, 130, 130, 145, 154, 154, 193, 240, 240, 267, 305, 305, 315, 372, 372, 458, 458, 476, 478, 621, 635, 660, 660, 741, 835], "ζ = 1": [68, 68, 91, 91, 91, 99, 134, 134, 136, 210, 220, 220, 229, 229, 280, 288, 302, 302, 405, 405, 435, 435, 464, 487, 629, 658, 658, 683, 726, 824]}}, "density_of_states": {"bin_width_cm-1": 50, "percent_of_modes": [1, 13, 15, 8, 6, 6, 9, 7, 5, 9, 0, 0, 6, 7, 1, 2, 3]}, "mean_frequency_cm-1": 331, "mean_frequency_by_element_cm-1": {"Li": 344, "Sr": 122, "Re": 196, "O": 422}, "debye_temperature_of_the_mean_frequency_K": 636, "widest_gap_cm-1": 98, "branch_groups": [{"branches": 24, "range_cm-1": [0, 505], "kinetic_energy_percent": {"O": 51, "Sr": 25, "Li": 12, "Re": 12}}, {"branches": 4, "range_cm-1": [603, 694], "kinetic_energy_percent": {"O": 94}}, {"branches": 1, "range_cm-1": [726, 772], "kinetic_energy_percent": {"O": 93}}, {"branches": 1, "range_cm-1": [822, 836], "kinetic_energy_percent": {"O": 100}}], "zero_point_energy_meV_per_atom": 61.6, "vibrational_free_energy_meV_per_atom": {"50 K": 61, "100 K": 59, "200 K": 47, "298 K": 27, "600 K": -71, "1000 K": -256}, "vibrational_entropy_J_per_K_mol_atoms": {"50 K": 2.3, "100 K": 7.0, "200 K": 15.9, "298 K": 23.0, "600 K": 38.2, "1000 K": 50.3}, "isochoric_heat_capacity_J_per_K_mol_atoms": {"50 K": 4.4, "100 K": 9.6, "200 K": 16.1, "298 K": 19.6, "600 K": 23.2, "1000 K": 24.3}, "isochoric_specific_heat_at_298_K_J_per_g_K": 0.421, "mean_on_site_force_constant_N_per_m": {"Li": 51, "Sr": 95, "Re": 747, "O": 213}, "rms_displacement_along_one_axis_at_298_K_Å": null, "rms_displacement_along_one_axis_at_0_K_Å": null, "rms_displacement_by_axis_at_298_K_Å": null}, "structure": {"cell": {"a": 5.527, "c": 7.969}, "sites": [["Li", "2a", 0, 0, 0], ["Sr", "4d", 0, 0.5, 0.25], ["Re", "2b", 0, 0, 0.5], ["O", "4e", 0, 0, 0.2643], ["O", "8h", 0.2245, 0.3033, 0]], "relaxed_in": "r²SCAN", "starting_structure": "a calculated one from the Materials Project"}, "ground_state": {"method": "r²SCAN", "program": "dft", "energy_above_hull_meV_per_atom": 0, "magnetic_order": "none"}, "notes_on_the_results": {"notes": ["No mode is imaginary at the wavevectors that were calculated. Between them the interpolation dips to 26i cm⁻¹ in a few modes, which is probably its own error. Calculated directly at q = (1/4, 1/4, 0), where it gave 24i, the lowest mode is 21 cm⁻¹.", "The optical frequencies at Γ are without the shift of the longitudinal modes, which takes none above the highest.", "The zone's boundary is listed only where a wave doubles the cell. The softest mode there has 69% of its kinetic energy on O and 31% on Sr. O moves furthest.", "The displacements are unsettled and may be far off, and the sums at 50 to 200 K are less sure than the rest, since they rest on the longest waves, which the interpolation makes too soft.", "The dispersion's lines are in the reciprocal axes of the conventional cell, and run from Γ up to the wave that doubles the primitive cell. A point with * is interpolated, which is least sure for the lowest branches, and can make a real mode imaginary. At ζ = 0 the longitudinal modes have their shift for that direction. Here the interpolation may well make the lowest modes too soft."]}, "run_times": {"this_property": ["r²SCAN single point, 14 runs (10 atoms): from 11 s (6×6×6 k-mesh) to 43 s (200 k-points) on 4 vCPUs (AMD EPYC), summing to 5.2 min.", "r²SCAN single point, 41 runs: from 11 s (20 atoms, 108 k-points) to 37 s (40 atoms, 50 k-points) on 16 vCPUs, summing to 12 min.", "r²SCAN DFPT permittivity and Born charges with their ground state (10 atoms, 5×5×5 k-mesh, further k-points of its own for the field's response): 14 s on 16 vCPUs (AMD EPYC).", "phonopy, phonon spectrum and thermal properties from given force constants (10 atoms): 4 s on 4 vCPUs (AMD EPYC).", "phonopy, phonon density of states from given force constants (10 atoms): 4 s on 4 vCPUs (AMD EPYC).", "phonopy, phonon dispersion from given force constants (10 atoms): 2 s on 4 vCPUs (AMD EPYC).", "Together these used 3.7 vCPU-hours."]}}